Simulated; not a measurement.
{"material": "GaN with Zn on 25% of the cation sites and Si on 25% of the cation sites, stress-free", "series": ["GaN with 12 X on cation sites and 12 Si on cation sites, in a cell of 48 formula units, stress-free: the element X changes", "GaN with 12 Zn on cation sites and 12 X on cation sites, in a cell of 48 formula units, stress-free: the element X changes", "GaN with n Zn on cation sites and n Si on cation sites, in a cell of 48 formula units, stress-free: the number n changes"], "method": "Plane-wave PAW DFT in our DFT code, with static nuclei, in a neutral periodic cell of 48 formula units, Ga24Zn12Si12N48. Structures were searched with the learned potential PET-MAD, which also proposed the steps, and relaxed on r²SCAN+rVV10's forces at the k-point (¼, ¼, ¼). Values in r²SCAN, PBEsol and LDA are each relaxed again in that functional, on its own lattice, and HSE06's are single points on the r²SCAN+rVV10 structures. Energies, gaps and charges are taken on four k-points that include Γ, after a search for lower electronic states, which also tries spin in the main method, and in the others if the gap is narrow. A gap is between the last filled and the first empty level there, a defect's included. The smooth cutoff is centred at 570 eV, or 510 eV in HSE06. The cell's size and c/a are free, and it keeps its hexagonal shape. The cations are in one fixed quasi-random arrangement. Coordinations are Hoppe's effective ones, with their weighted bond lengths. The dopants' and vacancies' sites aren't searched again in the reversed state, so it can differ in energy. Uniform reversal is a climbing elastic band on which the columns of atoms along c are held in step. The atoms are otherwise free. A barrier is its top over the starting state. That top wasn't tested for a second unstable direction, so a lower way may lie beside it. The polarisation is half the charge that a reversal moves along c, by Berry phases. Those phases, and the images' and the reversed state's energies, are at (¼, ¼, ¼). The steepest slope is the field along c at which the band's own path would run downhill throughout. Nothing is relaxed in a field, so it only estimates the intrinsic coercive field. Real films switch by nuclei and moving walls, at lower fields. The free path holds no atoms, and its barrier depends on the cell's size. It was searched with PET-MAD, on which its way between the saddles rests. The other methods have only the saddle that is highest in the main one.", "known_errors": ["The checks against measurements give mean differences, for r²SCAN+rVV10 unless another method is named. Our marks were set beforehand. A value's is in brackets, and changes between compositions or stresses have to be within 50% of their size, with 80% going the right way.", "The polarisation, against the remanent one of AlScN, AlBN, AlYN, AlGdN, GaScN and ZnMgO films: 7% off on 15 values (mark 10%); the changes are 37% off; 6 of 6 go the right way. This met our marks.", "The steepest slope of a uniform reversal's energy against its polarisation, in stress-free cells, against alloy films' coercive fields: 4.0 times as large on 9 values (mark 50%). This missed our marks. In clamped AlScN it's 6 times. Films switch by nuclei and moving walls.", "That slope's relative changes, against those of coercive fields: the changes are 39% off; 12 of 14 go the right way. This met our marks.", "Barriers have no measured values. Other dopants weren't checked, nor the effects of vacancies.", "VASP's r²SCAN+rVV10 differs by 1% on 6 barriers (of 228 meV per formula unit on average).", "In undoped crystals, on 24 barriers (of 409 meV per formula unit on average), the differences from the RPA are 3% for r²SCAN+rVV10, 4% for r²SCAN, 8% for PBEsol, 4% for LDA and 2% for HSE06.", "The free path is searched twice, the second time harder, and the lower sound one is kept. ", "Our DFT code warns that the Berry phases' mesh is coarse, but 2×2×4 k-points changed 7 polarisations by 0.2% at most.", "Another quasi-random arrangement of the dopants changed 12 uniform barriers by 4% on average, and 19 meV per formula unit at most."], "starting_state": {"r²SCAN+rVV10": {"a_A": 3.133, "c_A": 5.099, "c_over_a": 1.628, "mean_u": 0.3758, "least_and_most_buckling_of_a_column_A": [0.54, 0.81], "volume_per_cation_site_A3": 21.68, "by_element": {"Ga": {"coordination": 3.9, "bond_A": 1.933, "bader_charge_e": 1.68}, "Zn": {"coordination": 3.9, "bond_A": 2.007, "bader_charge_e": 1.13}, "Si": {"coordination": 3.8, "bond_A": 1.761, "bader_charge_e": 3.14}, "N": {"coordination": 3.5, "bond_A": 1.88, "bader_charge_e": -1.91}}}, "gap_eV": {"r²SCAN+rVV10": 1.75, "HSE06": 2.73}}, "uniform_reversal": {"by the layered hexagonal structure": {"motion": "Each buckled layer flattens, and buckles the other way.", "barrier_meV_per_formula_unit": {"r²SCAN+rVV10": 495.5, "r²SCAN": 500.9, "PBEsol": 458.0, "LDA": 473.2, "HSE06": 496.1}, "polarisation_uC_per_cm2": {"r²SCAN+rVV10": 138.7, "r²SCAN": 138.0, "PBEsol": 138.4, "LDA": 141.3}, "steepest_slope_as_a_field_there_and_back_MV_per_cm": {"r²SCAN+rVV10": [45.2, 46.3], "r²SCAN": [43.7, 45.2], "PBEsol": [44.3, 42.5], "LDA": [45.9, 44.2]}, "reversed_state's_energy_meV_per_formula_unit": {"r²SCAN+rVV10": 11.3, "r²SCAN": 10.9, "PBEsol": 10.2, "LDA": 10.7}, "r²SCAN+rVV10": {"anions'_mean_travel_against_the_cations_A": 1.267, "effective_charge_of_an_anion_over_that_travel_e": -2.96, "images": {"charge_switched_uC_per_cm2": [0.0, 5.8, 16.2, 34.7, 62.4, 97.9, 138.6, 180.0, 216.2, 243.7, 261.6, 271.7, 277.3], "energy_meV_per_formula_unit": [0.0, 21.9, 85.3, 192.4, 331.6, 450.8, 495.8, 450.6, 333.1, 199.8, 97.1, 33.6, 11.3], "largest_force_left_eV_per_A": 0.06}}, "top": {"r²SCAN+rVV10": {"a_A": 3.253, "c_A": 4.642, "c_over_a": 1.427, "mean_u": 0.5, "least_and_most_buckling_of_a_column_A": [-0.01, 0.01], "volume_per_cation_site_A3": 21.27, "by_element": {"Ga": {"coordination": 3.6, "bond_A": 1.933, "bader_charge_e": 1.7}, "Zn": {"coordination": 3.7, "bond_A": 2.017, "bader_charge_e": 1.15}, "Si": {"coordination": 3.6, "bond_A": 1.78, "bader_charge_e": 3.12}, "N": {"coordination": 3.3, "bond_A": 1.884, "bader_charge_e": -1.92}}}, "gap_eV": {"r²SCAN+rVV10": 1.47, "HSE06": 2.39}}}}, "lowest_free_path_found": {"search": "PET-MAD relaxed 10 paths, towards 1 reversed state. The one that was kept, by its r²SCAN+rVV10 top, began as the route by the layered hexagonal structure, taken by single columns. It has 15 high summits in PET-MAD, of which r²SCAN+rVV10 refined 1.", "barrier_meV_per_formula_unit": {"r²SCAN+rVV10": 111.8, "r²SCAN": 106.4, "PBEsol": 104.4, "LDA": 110.8, "HSE06": 103.9}, "r²SCAN+rVV10": {"barrier_eV_per_cell": 5.37, "barrier_over_the_lowest_uniform_one": 0.23, "columns_at_the_top": {"under a fifth of the way": 17, "on their way": 1, "over four fifths of the way": 6}}, "top": {"r²SCAN+rVV10": {"a_A": 3.142, "c_A": 5.18, "c_over_a": 1.648, "mean_u": 0.447, "least_and_most_buckling_of_a_column_A": [-0.85, 0.73], "volume_per_cation_site_A3": 22.15, "by_element": {"Ga": {"coordination": 3.8, "bond_A": 1.931, "bader_charge_e": 1.67}, "Zn": {"coordination": 3.8, "bond_A": 1.998, "bader_charge_e": 1.13}, "Si": {"coordination": 3.8, "bond_A": 1.761, "bader_charge_e": 3.15}, "N": {"coordination": 3.5, "bond_A": 1.877, "bader_charge_e": -1.91}}}, "gap_eV": {"r²SCAN+rVV10": 1.66, "HSE06": 2.62}}}, "changes": {"from": "GaN, stress-free", "the barrier to uniform reversal by the layered hexagonal structure, in meV per formula unit": {"r²SCAN+rVV10": 5.3, "r²SCAN": 5.5, "PBEsol": -10.1, "LDA": -13.8, "HSE06": 6.4, "methods_agree_on_the_sign": "no"}, "the barrier on the lowest free path found, in meV per formula unit": {"r²SCAN+rVV10": -14.4, "r²SCAN": -13.6, "PBEsol": -14.1, "LDA": -15.8, "HSE06": -12.5, "methods_agree_on_the_sign": "yes"}, "the polarisation that reverses by the layered hexagonal structure, in μC/cm²": {"r²SCAN+rVV10": 4.5, "r²SCAN": 4.5, "PBEsol": 4.7, "LDA": 4.7, "methods_agree_on_the_sign": "yes"}}, "r²SCAN+rVV10_structure_at_the_top_by_the_layered_hexagonal_structure": {"cell_A": [[9.759, 0.0, 0.0], [0.0, 11.269, 0.0], [0.0, 0.0, 9.283]], "fractional_positions": {"Ga": "0.0068 0.9956 0.9848; 0.1703 0.2516 0.9829; 0.0002 0.9930 0.4493; 0.1696 0.2513 0.4529; 0.0020 0.1633 0.7166; 0.1629 0.4141 0.7187; 0.0051 0.6729 0.2215; 0.0070 0.5033 0.4486; 0.9901 0.6636 0.7166; 0.3391 0.1630 0.2227; 0.5011 0.4187 0.2191; 0.4964 0.2521 0.4912; 0.4966 0.9129 0.2082; 0.5040 0.9247 0.7327; 0.8383 0.2511 0.9745; 0.6654 0.9980 0.4624; 0.8350 0.2483 0.4603; 0.6725 0.1622 0.7273; 0.8368 0.4143 0.7138; 0.6630 0.4940 0.9539; 0.8225 0.9193 0.1919; 0.6617 0.5045 0.4821; 0.8259 0.7561 0.4633; 0.6789 0.6712 0.7411", "Zn": "0.9991 0.1652 0.2184; 0.1779 0.4213 0.2134; 0.1731 0.9048 0.2198; 0.1629 0.9277 0.7185; 0.3285 0.9989 0.9656; 0.3325 0.9943 0.4737; 0.3303 0.1650 0.7160; 0.4991 0.4145 0.7227; 0.3321 0.4992 0.9564; 0.3373 0.6523 0.7280; 0.6596 0.0040 0.9736; 0.8410 0.7473 0.9734", "Si": "0.0047 0.5021 0.9877; 0.1693 0.7481 0.9301; 0.1698 0.7517 0.5105; 0.4982 0.2512 0.9606; 0.4927 0.7496 0.9397; 0.3367 0.6668 0.2187; 0.3344 0.5024 0.4751; 0.4993 0.7502 0.5011; 0.6605 0.1757 0.2123; 0.8259 0.4239 0.2167; 0.6572 0.6648 0.1996; 0.8358 0.9217 0.7416", "N": "0.9928 0.9893 0.2146; 0.1715 0.2510 0.2188; 0.0006 0.1644 0.4731; 0.1747 0.4277 0.4643; 0.9822 0.9976 0.7189; 0.1617 0.2519 0.7170; 0.0024 0.1647 0.9619; 0.1539 0.4246 0.9663; 0.9831 0.5022 0.2015; 0.1832 0.7304 0.2245; 0.0112 0.6733 0.4683; 0.1605 0.8967 0.4746; 0.9941 0.5002 0.7357; 0.1621 0.7391 0.7169; 0.0223 0.6584 0.9698; 0.1586 0.8926 0.9639; 0.3374 0.9970 0.2142; 0.5098 0.2517 0.2043; 0.3377 0.1698 0.4564; 0.4938 0.4221 0.4563; 0.3400 0.9966 0.7251; 0.5113 0.2456 0.7491; 0.3458 0.1791 0.9834; 0.5000 0.4082 0.9840; 0.3446 0.5184 0.2549; 0.4981 0.7341 0.2156; 0.3373 0.6756 0.4751; 0.5073 0.8958 0.4667; 0.3305 0.4914 0.6765; 0.5082 0.7493 0.7280; 0.3326 0.6792 0.9698; 0.5043 0.8948 0.9730; 0.6630 0.0156 0.2242; 0.8124 0.2661 0.2150; 0.6624 0.1707 0.4473; 0.8332 0.4237 0.4370; 0.6797 0.9958 0.7115; 0.8322 0.2521 0.7193; 0.6589 0.1792 0.9925; 0.8423 0.4274 0.9938; 0.6748 0.5119 0.2154; 0.8126 0.7440 0.2212; 0.6488 0.6718 0.4620; 0.8314 0.9176 0.4806; 0.6761 0.5054 0.7209; 0.8347 0.7639 0.7153; 0.6433 0.6653 0.9778; 0.8340 0.9180 0.9526"}}, "run_times": ["one route's r²SCAN+rVV10 relaxations and elastic bands in our DFT code, with starts and steps from PET-MAD (96 atoms): 889 s on 8 vCPUs (AMD EPYC).", "a search for paths with PET-MAD, and its r²SCAN+rVV10 saddles in our DFT code, 2 runs (96 atoms): 5,136 to 11,415 s each on 8 vCPUs (AMD EPYC, Intel Xeon).", "r²SCAN+rVV10 single points in our DFT code, with a search for lower electronic states and Bader charges (96 atoms): 670 s on 8 vCPUs (Intel Xeon).", "the phases, bands and saddle relaxed again in r²SCAN, in our DFT code, with steps from PET-MAD (96 atoms): 1,059 s on 8 vCPUs (Intel Xeon).", "r²SCAN single points in our DFT code, with a search for lower electronic states (96 atoms): 304 s on 8 vCPUs (Intel Xeon).", "the phases, bands and saddle relaxed again in PBEsol, in our DFT code, with steps from PET-MAD (96 atoms): 1,310 s on 8 vCPUs (Intel Xeon).", "PBEsol single points in our DFT code, with a search for lower electronic states (96 atoms): 108 s on 8 vCPUs (Intel Xeon).", "the phases, bands and saddle relaxed again in LDA, in our DFT code, with steps from PET-MAD (96 atoms): 1,185 s on 8 vCPUs (Intel Xeon).", "LDA single points in our DFT code, with a search for lower electronic states (96 atoms): 217 s on 8 vCPUs (Intel Xeon).", "HSE06 single points in our DFT code, with a search for lower electronic states (96 atoms): 2,072 s on 16 vCPUs (Intel Xeon).", "r²SCAN+rVV10 single points in our DFT code, with a search for lower electronic states and Berry phases (96 atoms): 192 s on 8 vCPUs (AMD EPYC).", "r²SCAN single points in our DFT code, with a search for lower electronic states and Berry phases (96 atoms): 179 s on 8 vCPUs (AMD EPYC).", "PBEsol single points in our DFT code, with a search for lower electronic states and Berry phases (96 atoms): 195 s on 8 vCPUs (Intel Xeon).", "LDA single points in our DFT code, with a search for lower electronic states and Berry phases (96 atoms): 108 s on 8 vCPUs (AMD EPYC)."]}